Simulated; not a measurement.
{"formula": "CoNi3Si4", "space_group": "Pm", "property": "surface energy and work function", "of": {"face": "(0 1 1)", "terminations": ["2 Si, with 2 Ni at 0.76 Å beneath it as cut", "2 Si, with CoNi at 0.76 Å beneath it as cut"]}, "method": {"name": "r²SCAN on a slab", "program": "dft", "known_error": "In our r²SCAN tests, work functions were 0.2 eV too low on average and up to 0.7 (37 faces of 16 crystals), and five elements' mean surface energies within 21% of measurement; compounds' are untested."}, "notes": ["The slab has no spin, so any moment that Co or Ni would take up at the face is left out.", "The surface stress is rough: in our test on one face of a metal, it went from 0.8 to 1.9 N/m with the mesh and the thickness.", "The cut breaks 18.0 Ni–Si (2.30 to 2.40 Å), 6.0 Co–Si (2.27 to 2.34 Å), 6.0 Si–Si (2.58 to 2.66 Å), 3.0 Co–Ni (2.71 Å) and 3.0 Ni–Ni (2.71 Å) bonds per nm², for the two new faces together.", "The slab's two sides differ, so its energy and stress are their means, and any pair of numbers is in the order of the terminations.", "The slab is bare and stoichiometric. A learned potential (PET-OMat) chose its cut and starting positions, from which r²SCAN relaxed it, with its middle held. A reconstruction may have been missed, and no other thickness was tried.", "The remaining notes are on the crystal's structure and ground state.", "r²SCAN puts the magnetic metals Cr, Fe and Co too low in energy beside many of their compounds, so one that has been made can seem unstable, most of all where that element is among its competing phases."], "values": {"mean_surface_energy_J_per_m2": 1.84, "work_function_eV": [4.64, 4.64], "mean_tensile_surface_stress_averaged_over_directions_N_per_m": -0.8, "outer_atoms_move_out_from_slab_middle_A": [{"Si": -0.21}, {"Si": -0.21}]}, "structure": {"cell": {"a": 5.121, "b": 3.258, "c": 5.655, "beta": 90.17}, "sites": [["Co", "1a", 0, 0, 0], ["Ni", "1a", 0.4987, 0, 0.118], ["Ni", "1b", 0.013, 0.5, 0.6169], ["Ni", "1b", 0.5121, 0.5, 0.5003], ["Si", "1a", 0.3228, 0, 0.7329], ["Si", "1a", 0.8298, 0, 0.3821], ["Si", "1b", 0.1814, 0.5, 0.2266], ["Si", "1b", 0.6952, 0.5, 0.8909]], "relaxed_in": "r²SCAN", "starting_structure": "a calculated one from the Materials Project", "slab": {"atoms": 32, "thickness_A": 11.3, "surface_cell": {"a": 5.12, "b": 6.53, "gamma": 90.1}}}, "ground_state": {"method": "r²SCAN", "program": "dft", "energy_above_hull_meV_per_atom": 8, "magnetic_order": "none"}, "run_times": {"this_property": ["The learned potential PET-OMat, first guess at the structure, which DFT may not use (8 atoms): 8 s on 4 vCPUs (Intel Xeon).", "The learned potential PET-OMat, screening and relaxations of candidate slabs, 3 runs (at most 112 atoms): from 72 s (1 face) to 6.6 min (14 faces) on 16 vCPUs (AMD EPYC), summing to 9.1 min.", "r²SCAN relaxation in a fixed cell (32 atoms, 48 k-points, cell with vacuum, 4 steps): 6 s on one H100 GPU.", "r²SCAN relaxation in a fixed cell, 3 runs (cell with vacuum): from 46 s (24 atoms, 84 k-points, 5 steps) to 2.4 min (48 atoms, 48 k-points, 5 steps) on 16 vCPUs (AMD EPYC), summing to 4.6 min.", "r²SCAN single point, 8 runs: from 25 s (8 atoms, 2,210 k-points) to 3.3 min (48 atoms, 99 k-points, cell with vacuum) on 16 vCPUs (AMD EPYC), summing to 11 min.", "Together these used 6.5 vCPU-hours and 6 s of an H100.", "These runs were for 4 cuts of its faces together."]}}